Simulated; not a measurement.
{"formula": "Zr2NiRu", "space_group": "P4/mmm", "property": "relaxed structure and formation energy", "method": {"name": "r²SCAN", "program": "dft", "known_error": "On magnetic metals in our tests, it missed measured formation enthalpies by 0.08 eV per atom and volumes by 2% on average. Its competing phases and elements may have used any of our builds. Put on one zero, their energies agreed within 0.13 meV per atom in nine of ten, but about one magnetic run in fifty ended in another state."}, "notes": ["A learned potential took the relaxation's first steps, and DFT finished it. No distortion of lower symmetry was looked for, except any that an order of spins or orbitals brings, so the crystal may be unstable against one.", "The hull is built from a list of measured and predicted phases of these elements, in the same method. Most of those were relaxed by a learned potential and then loosely by DFT, which in a few left the potential's cell as it was.", "In our tests the cohesive energies of 22 transition metals missed by 0.4 eV per atom on average, and a compound carries its elements' errors in proportion.", "The states at the Fermi level are averaged over about 0.1 eV.", "The formation energy is relative to ω-Zr (lower in r²SCAN than its usual form), ferromagnetic fcc Ni and hcp Ru."], "caution": "Some of these results are doubtful; see the notes after them.", "values": {"formation_energy_eV_per_atom": -0.503, "energy_above_hull_meV_per_atom": 84, "cohesive_energy_eV_per_atom": 6.09, "band_gap_eV": 0.0, "states_at_fermi_level_per_eV_per_atom": 0.51, "unenhanced_sommerfeld_coefficient_mJ_per_K2_per_mol_of_atoms": 1.19, "density_g_per_cm3": 8.41, "volume_Å3_per_atom": 16.88, "magnetic_order": "antiferromagnetic", "kind_of_order_is_decided_in_this_method": true, "net_moment_μB_per_formula_unit": 0.0, "dimensions_of_bonding": 3, "is_polar": false, "nearest_neighbours_Å": {"Zr–Ni": 2.78, "Zr–Ru": 2.81}, "neighbours": {"Zr": "4 Ni at 2.78 Å, 4 Ru at 2.81 Å and 6 Zr (1 at 3.16, 4 at 3.24 and 1 at 3.27 Å)", "Ni": "8 Zr at 2.78 Å, 2 Ru at 3.21 Å and 4 Ni at 3.24 Å", "Ru": "8 Zr at 2.81 Å, 2 Ni at 3.21 Å and 4 Ru at 3.24 Å"}, "lowest_mixture_of_other_formulas": [{"formula": "ZrNi", "space_group": "Cmcm", "share_of_atoms": 0.5, "formation_energy_eV_per_atom": -0.456, "structure_is_from": "the Materials Project"}, {"formula": "ZrRu", "space_group": "Pm-3m", "share_of_atoms": 0.5, "formation_energy_eV_per_atom": -0.72, "structure_is_from": "the Materials Project"}], "energy_above_that_mixture_meV_per_atom": 84}, "structure": {"cell": {"a": 3.243, "c": 6.422}, "sites": [["Zr", "2g", 0, 0, 0.2458], ["Ni", "1c", 0.5, 0.5, 0], ["Ru", "1d", 0.5, 0.5, 0.5]], "relaxed_in": "r²SCAN", "before_relaxation": {"source": "a calculated one from the Alexandria database", "space_group": "P4/mmm", "cell": {"a": 3.253, "c": 6.491}, "sites": [["Zr", "2g", 0, 0, 0.2464], ["Ni", "1c", 0.5, 0.5, 0], ["Ru", "1d", 0.5, 0.5, 0.5]]}}, "notes_on_the_results": {"notes": ["Another structure of this formula, one built by analogy with a form of Zr₂TcNi, in space group Fm-3m, lies 23 meV per atom above the crystal.", "Only some starts reach its moments, and DFT often gives such a metal moments that the real one lacks, so this one's may not be real."]}, "run_times": {"relaxation_and_ground_state": ["The learned potential PET-OMat, first guess at the structure, which DFT may not use (4 atoms): 8 s on 4 vCPUs (Intel Xeon).", "r²SCAN single point, 12 runs: from 5 s (4 atoms, 486 k-points, light settings) to 25 s (8 atoms, 256 k-points, spin-polarised, light settings) on 4 vCPUs (AMD EPYC), summing to 2.4 min.", "r²SCAN single point (8 atoms, 1,728 k-points, spin-polarised): 24 s on 16 vCPUs (AMD EPYC).", "r²SCAN relaxation, 3 runs (4 atoms, 512 k-points): from 11 s (6 steps) to 21 s (spin-polarised, 6 steps) on 4 vCPUs (AMD EPYC), summing to 44 s.", "r²SCAN relaxation, 4 runs: from 10 s (4 atoms, 3,456 k-points, 5 steps) to 33 s (8 atoms, 1,728 k-points, spin-polarised, 4 steps) on 16 vCPUs (AMD EPYC), summing to 68 s.", "r²SCAN single point with band energies (8 atoms, 1,728 k-points, bands at 153 k-points, spin-polarised): 27 s on 16 vCPUs (AMD EPYC).", "Together these used 45 vCPU-minutes."]}}